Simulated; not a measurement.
{"formula": "Al(OH)2Br·2H2O", "space_group": "C2/c", "property": "lattice thermal conductivity", "of": {"temperature_K": 300}, "method": {"name": "the phonons' Boltzmann equation with three-phonon, four-phonon and isotope scattering, and wave-like tunnelling between branches, on forces from r²SCAN+rVV10", "program": "The DFT code, phono3py 4.13 and FourPhonon 1.3, with our own scripts for the force constants", "known_error": "In our tests near 300 K, some in PBEsol, crystals that were too anharmonic for this method or had imaginary modes came out at 0.3 to 4 times the measured value."}, "notes": ["An element's sites are numbered in the order in which the structure lists them.", "Wavevectors q are in the reciprocal axes of the conventional cell.", "The remaining notes are on the crystal's structure and ground state.", "The gap in r²SCAN+rVV10 is typically 20 to 30% too narrow, by our tests."], "caution": "Some of these results are doubtful; see the notes after them.", "values": {"conductivity_W_per_m_K": null}, "structure": {"cell": {"a": 9.068, "b": 13.168, "c": 5.142, "beta": 122.93}, "sites": [["Al", "4e", 0, 0.0502, 0.25], ["O", "8f", 0.1312, 0.0403, 0.6764], ["O", "8f", 0.1448, 0.1639, 0.2708], ["H", "8f", 0.0902, 0.2162, 0.1094], ["H", "8f", 0.2386, 0.0741, 0.8271], ["H", "8f", 0.2576, 0.1493, 0.2962], ["Br", "4e", 0, 0.6553, 0.25]], "relaxed_in": "r²SCAN+rVV10", "starting_structure": "a measured one from the Crystallography Open Database"}, "ground_state": {"method": "r²SCAN+rVV10", "program": "dft", "energy_above_hull_meV_per_atom": 3, "magnetic_order": "none"}, "notes_on_the_results": {"notes": ["The conductivity isn't settled, since the calculation gives its phonons a mean width of 62.7% of their frequencies, counting none as over 100%, which is too wide for the method, whose limit is 8%. That width may be the method's error, since the crystal has stiff bonds, with phonons up to 3753 cm⁻¹, and where such bonds swing, as in a molecular ion, this method can overstate four-phonon scattering. Without four-phonon scattering, whose calculated rates are unsure once they are so high, the mean width would be 3.6%. The fitted force constants give no imaginary phonon.", "Much of the heat would pass by tunnelling between modes, which this method overestimates in a crystal of weakly bound layers, chains or molecules. The solution itself came to 1.61 W/(m K), as a mean over directions. That and the figures below may be far off, and count as no values. In our tests, crystals that were too anharmonic mostly came out at 0.4 to 0.9 times their measured conductivities, but CuI at 4 times. The force constants were fitted to the forces in 70 randomly displaced supercells, with Born charges found by perturbation theory with r²SCAN.", "By direction, the solution came to 1.95 W/(m K) along a, 1.28 along b and 1.25 along c, and its principal values are 1.25, 1.28 and 2.31. The lowest lies 3° from c. The lowest isn't settled, since much of it is tunnelling between modes, which this method overestimates across weakly bound layers or chains. The middle principal value, 1.28, may be too high, since 88% of it is tunnelling between modes, which this method overestimates across weakly bound chains or molecules.", "The heat capacity is 2.10 MJ/(m³ K). In displacements as large as classical thermal motion's, the cubic forces are 18% of the harmonic ones. The strongest bonds set that figure, which says little of a loosely held atom. Over all the modes, most of which carry little heat, the phonons' widths are on average 62.7% of their frequencies, and would be 3.6% without four-phonon scattering. Four-phonon collisions make 76% of the scattering of those that carry the heat.", "Half of the heat is carried by phonons below 42 cm⁻¹, and nine tenths below 129, in a spectrum that reaches 3753 and whose widest gap runs from 1655 to 3416. Half is carried by free paths of over 1.6 nm, in modes that hold 1.0% of the heat capacity. Half is carried by phonons that are faster than 2.2 km/s, and half by those that live longer than 0.72 ps. These medians follow whichever modes still carry the heat, so more scattering can raise them.", "By frequency, in steps of 25 cm⁻¹ from zero, the shares of the heat are 27, 32, 14, 11, 4, 3, 2, 0 and 2%, with 4% above 225. By branch, counted from the lowest at each wavevector, the first 6 carry 29, 23, 9, 8, 8 and 4%, and the other 66 together 19%.", "These are the 8 modes with the largest shares of the heat on this mesh of 270 wavevectors, each with its number of equivalent wavevectors, its frequency, speed and lifetime, and their joint share: branch 1 at q = (0, 1/3, 0), ×2, 13 cm⁻¹, 1.7 km/s, 14 ps, 5.0%; branch 2 at q = (1/5, 0, −1/9), ×2, 22 cm⁻¹, 2.2 km/s, 7.8 ps, 3.7%; branch 1 at q = (1/5, 0, −1/9), ×2, 17 cm⁻¹, 2.3 km/s, 6.7 ps, 3.6%; branch 2 at q = (0, 1/3, 0), ×2, 23 cm⁻¹, 2.6 km/s, 4.0 ps, 3.3%; branch 3 at q = (0, 1/3, 0), ×2, 28 cm⁻¹, 3.1 km/s, 2.3 ps, 2.6%; branch 2 at q = (0, 0, 1/9), ×2, 21 cm⁻¹, 2.3 km/s, 4.3 ps, 2.4%; branch 2 at q = (0, 1/3, 1/9), ×4, 30 cm⁻¹, 2.3 km/s, 2.4 ps, 2.4%; branch 1 at q = (0, 0, 1/9), ×2, 21 cm⁻¹, 2.7 km/s, 2.8 ps, 2.2%. The modes nearest Γ also stand for the longer waves that the mesh misses, so their shares, and those of the lowest frequencies, depend on the mesh. The four-phonon rates are sampled at random, so the lifetime and share of a mode that is scattered mostly that way can be far off.", "It would be 82% higher without four-phonon scattering, the same with one isotope of each element, and the same by relaxation times, which treat every collision as resisting the flow. Tunnelling between modes gives 88% of it, or 1.4 W/(m K), which is left out of the shares of the heat above. Our own correction for the longest sound waves, which phono3py's mesh samples poorly, gives 2% of the conductivity. In grains of 100 nm, whose walls scatter every phonon, it is 1.60 W/(m K), or 99% as much. That includes 1.4 W/(m K) of tunnelling, which was calculated again with the walls' scattering added to the modes' widths. Of the heat in those grains, tunnelling aside, half is carried below 45 cm⁻¹ and nine tenths below 131, and the lowest three branches carry 59%. Tunnelling isn't calculated again for the mean values without four-phonon scattering and with one isotope of each element, but is held at 1.4 W/(m K).", "By the fitted force constants, the lowest optical mode at Γ is 24 cm⁻¹, with 71% of its kinetic energy on Br and 24% on O (21% on O2); and the lowest mode of the waves that double the cell, at q = (1/2, 1/2, 0), is 20 cm⁻¹, with 45% of its kinetic energy on Br, 37% on O (19% on O2 and 18% on O1) and 15% on Al. Under 40 cm⁻¹ the fit can be off by tens of cm⁻¹, and can hide a weak instability. A mode can be low because its atoms are heavy, so these shares needn't show which atom is held most loosely.", "At 300 K its phonons are strongly damped. Heat then also shifts their frequencies, which is left out, and can change the value by a third or more. The widths and the four-phonon share may be too high, and the conductivity too low, since the crystal has stiff bonds, with phonons up to 3753 cm⁻¹, and where such bonds swing, as in a molecular ion, this method can overstate four-phonon scattering. Hydrogen's zero-point motion is large, and its effect on the force constants is left out. In our test, r²SCAN gave LiH 1.5 times its measured conductivity, and NaH 3 times a pressed pellet's.", "In its harmonic spectrum, by frozen waves, a mode at Γ or on the zone's boundary is too soft, beside the calculation's noise, to be sure of its frequency or that it's real."]}, "run_times": {"this_property": ["Drawing of randomly displaced supercells: 4 s on 4 vCPUs (AMD EPYC).", "r²SCAN+rVV10 single point, 74 runs: from 4 s (96 atoms, 4 k-points) to 16 s (120 atoms, 9 k-points) on 16 vCPUs (AMD EPYC), summing to 11 min.", "r²SCAN DFPT permittivity and Born charges with their ground state (24 atoms, 45 k-points, further k-points of its own for the field's response): 10 s on 16 vCPUs (AMD EPYC).", "phono3py and FourPhonon, phonon Boltzmann transport with three-phonon scattering and randomly sampled four-phonon processes, after a fit of force constants to given forces (24 atoms, 270 three-phonon q-points): 5.9 min on 16 vCPUs (AMD EPYC).", "Together these used 4.6 vCPU-hours."]}}